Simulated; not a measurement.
{"material": "amorphous Si₅₀Ge₂₀Se₃₀", "nominal_atomic_percent": {"Ge": 20.0, "Se": 30.0, "Si": 50.0}, "how_its_cells_were_made": "A learned potential (a NEP) cooled 6 melts of about 100 atoms (starting temperature 1200 K) at 0.7 K/ps, under 0.3 GPa, and another, PET-MAD, annealed them. VASP, in r²SCAN+rVV10 without spin, then relaxed each glass's atoms and volume at 0 K. The melts were cooled under a load, which was chosen to bring six trial glasses near their measured densities. So fast a quench leaves more disorder than a real glass has, and the composition may really crystallise or unmix.", "cell": "Number 5 of 6. One cell's values scatter about the glass's.", "atoms_in_the_cell": {"Ge": 20, "Se": 30, "Si": 50}, "structure": {"method": "A learned potential's quench, last relaxed in r²SCAN+rVV10 by our DFT code.", "cubic_cell_side_angstrom": 13.299, "positions_angstrom": {"Ge": [[3.96, 3.02, 11.96], [2.56, 8.35, 5.17], [7.92, 9.88, 5.57], [7.36, 6.34, 6.25], [7.28, 5.66, 2.1], [3.97, 8.54, 11.69], [2.05, 10.77, 1.56], [8.12, 6.62, 12.31], [2.93, 8.08, 9.04], [2.62, 4.09, 5.52], [7.41, 2.17, 7.02], [11.1, 1.35, 12.97], [1.4, 5.29, 7.41], [12.31, 9.13, 4.59], [12.28, 4.68, 6.91], [1.99, 8.89, 13.23], [3.56, 6.19, 4.4], [9.68, 10.36, 8.77], [10.32, 3.54, 10.31], [8.57, 13.28, 6.42]], "Se": [[8.23, 12.29, 0.77], [13.2, 7.27, 10.64], [6.06, 3.66, 10.18], [2.82, 5.24, 11.64], [12.27, 7.02, 1.23], [0.97, 1.73, 7.62], [9.22, 8.05, 2.56], [12.74, 3.6, 10.71], [1.12, 12.52, 5.17], [10.4, 1.11, 3.34], [12.89, 4.18, 3.22], [4.64, 11.91, 5.49], [5.51, 9.73, 2.41], [1.33, 0.42, 11.02], [10.34, 3.46, 0.66], [6.75, 10.62, 11.26], [4.95, 0.21, 0.14], [4.91, 13.26, 9.06], [2.76, 5.95, 2.06], [5.63, 3.79, 0.45], [4.93, 3.61, 6.72], [3.56, 11.03, 11.37], [9.47, 3.96, 4.57], [1.51, 2.47, 0.67], [7.39, 1.74, 2.89], [7.75, 0.64, 10.98], [4.05, 2.28, 3.44], [1.91, 11.44, 8.17], [11.98, 10.89, 11.77], [6.28, 7.11, 0.39]], "Si": [[13.21, 1.61, 9.67], [10.54, 8.35, 7.81], [12.25, 12.28, 6.01], [11.41, 5.22, 4.7], [11.15, 11.22, 4.23], [4.96, 4.99, 8.57], [12.67, 8.75, 6.94], [0.39, 9.35, 11.49], [11.54, 11.18, 1.89], [11.62, 11.43, 9.54], [10.32, 13.09, 1.34], [5.28, 11.83, 3.27], [2.84, 5.62, 9.4], [13.01, 10.87, 7.78], [11.29, 0.37, 9.29], [1.19, 9.24, 3.43], [6.22, 7.03, 8.25], [7.42, 12.73, 2.88], [7.81, 7.23, 9.97], [8.53, 9.38, 10.59], [12.45, 2.06, 4.0], [12.34, 2.34, 6.38], [4.94, 9.09, 8.12], [6.08, 8.84, 4.44], [9.94, 4.91, 12.23], [10.86, 0.65, 7.02], [4.45, 9.61, 5.87], [2.44, 1.16, 2.35], [1.2, 7.58, 1.76], [6.59, 1.57, 9.22], [3.64, 12.56, 1.79], [0.22, 12.29, 1.36], [5.49, 1.9, 1.64], [8.56, 4.31, 6.66], [10.7, 7.42, 4.23], [9.2, 7.89, 5.98], [10.86, 8.9, 1.12], [0.21, 0.78, 13.03], [8.88, 11.81, 4.52], [9.92, 1.31, 10.85], [2.01, 10.11, 10.03], [11.07, 6.83, 11.38], [1.4, 7.67, 7.15], [6.0, 11.09, 9.11], [0.56, 0.36, 3.29], [7.82, 11.26, 7.58], [9.76, 8.47, 12.36], [9.99, 6.69, 9.31], [10.28, 4.68, 8.23], [6.03, 6.51, 4.19]]}}, "density": {"method": "The volume that VASP's r²SCAN+rVV10 gave after the learned potential's quench.", "known_error": "It was about 4% under the measured density in 32 chalcogenide glasses and films.", "g_per_cm3": 3.69}, "thermal_conductivity": {"method": "Calculated by the harmonic theory of Allen and Feldman, in r²SCAN+rVV10 without spin, by our plane-wave PAW DFT code. That relaxed the cell's atoms again at its volume, to 0.003 eV/Å, and found its force constants by perturbation theory, at 300 eV and Γ. They were interpolated to 4×4×4 wavevectors, with the long-ranged forces of the Born charges. A mode's diffusivity sums its couplings to the others by the heat flux, and we gave that sum's delta function a Gaussian's standard deviation of 0.67 meV, which is four spacings of the lower half of the modes. The modes have Bose–Einstein statistics, and the structure is frozen at every temperature. Anharmonicity, the long free paths of sound waves, any electrons' heat and a film's interfaces are left out.", "known_error": "It usually reads low, and it failed its check on changes. For about 35 chalcogenide glasses and films at room temperature, it gave a median of about 0.75 of the measured value, and 0.6 to 1.15 for eight in ten. Most bulk selenides read about 0.7, as did Ge₂Sb₂Te₅, the best-measured film, while one laboratory's films and two Te-rich glasses mostly read high. It followed the changes among bulk Ge–Ga–Se glasses, but among like tellurides it did worse than assuming none. Other temperatures are unchecked, and many such glasses soften or crystallise below 600 K.", "at_300_k_w_per_m_k": 0.264, "along_x_y_and_z_at_300_k_w_per_m_k": [0.27, 0.259, 0.263], "by_temperature_w_per_m_k": {"100 K": 0.208, "150 K": 0.237, "200 K": 0.251, "250 K": 0.259, "300 K": 0.264, "400 K": 0.269, "500 K": 0.272, "600 K": 0.273}}, "dielectric_response": {"method": "Perturbation theory in r²SCAN+rVV10 by our DFT code, on one shifted k-point, with the ions' part from the harmonic modes at Γ. One soft mode can dominate that part in a cell.", "known_error": "These weren't checked against measurements, and defect levels in a quenched cell's gap can inflate them. In 99 chalcogenide cells the electronic constant was a median 6% above that of a method in VASP, and the static one 9%. In this cell, the program warned that the k-points may be too few for this response.", "electronic_dielectric_constant": 12.3, "static_dielectric_constant": 17.0, "mean_born_charges_e": {"Ge": 0.57, "Se": -1.75, "Si": 0.82}}, "run_times": ["r²SCAN+rVV10 relaxation, perturbation theory with a field and Allen–Feldman sums in our DFT code (100 atoms): 561 s on 16 vCPUs (AMD EPYC)."]}